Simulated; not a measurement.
{"formula": "Ba2PdAu3Sb4", "space_group": "P-4m2", "property": "Mössbauer parameters", "of": {"nucleus": "197Au"}, "method": {"name": "r²SCAN+rVV10", "program": "dft", "known_error": "Those of linear gold(I) were 11 to 38% too small, and those of square-planar gold(III) up to 1.9 mm/s off, most of all where the measured one is near zero."}, "notes": ["Spin–orbit coupling is left out, which can move the gradients at and beside Au and Sb. In our tests it moved some heavy elements' by next to nothing, and Bi's in Bi₂Se₃ by over half.", "The line was fitted to shifts from −1.47 to +2.45 mm/s, so one outside that range may be further off."], "caution": "Some of these results are doubtful; see the notes after them.", "values": {"sites": {"Au1": {"isomer_shift_mm_per_s": null, "quadrupole_splitting_mm_per_s": -0.22, "Vzz_1e21_V_per_m2": -2.06, "asymmetry": 0, "Vzz_axis": "along c"}, "Au2": {"isomer_shift_mm_per_s": null, "quadrupole_splitting_mm_per_s": -0.86, "Vzz_1e21_V_per_m2": -8.12, "asymmetry": 0.04, "Vzz_axis": "along c (towards a neighbouring Sb)"}}}, "structure": {"cell": {"a": 4.837, "c": 11.035}, "sites": [["Ba", "2g", 0, 0.5, 0.2414], ["Pd", "1a", 0, 0, 0], ["Au", "1b", 0.5, 0.5, 0], ["Au", "2g", 0, 0.5, 0.6333], ["Sb", "1c", 0.5, 0.5, 0.5], ["Sb", "1d", 0, 0, 0.5], ["Sb", "2g", 0, 0.5, 0.8785]], "relaxed_in": "r²SCAN+rVV10", "starting_structure": "a calculated one from the Alexandria database"}, "ground_state": {"method": "r²SCAN+rVV10", "program": "dft", "energy_above_hull_meV_per_atom": 39, "magnetic_order": "none"}, "notes_on_the_results": {"notes": ["The parameters are for atoms at rest. Velocities are for the γ ray of 77.3 keV. The splitting has the sign of eQVzz, for the ground level's tabulated quadrupole moment Q of +547 mb (Stone, IAEA, INDC(NDS)-0833, 2021). A site's number counts its element's sites in the structure's order.", "At Au1 the isomer shift comes out as +1.73 mm/s.", "At Au1, a coarser mesh of k-points changes the quadrupole splitting by 0.02 mm/s.", "At Au2 the isomer shift comes out as +2.47 mm/s.", "By Löwdin's projections in the DFT code, Au1's d orbitals hold 9.67 electrons, and dxy + dx²−y² − (dxz + dyz)/2 − dz² is +0.01, with z along the axis of Vzz; Au2's d orbitals hold 9.63 electrons, and dxy + dx²−y² − (dxz + dyz)/2 − dz² is 0.00, with z along the axis of Vzz. These counts move charge from anions to cations, so they compare only between sites with like neighbours, and to about 0.03 electron. A positive imbalance makes Vzz more positive, but uneven p orbitals, which aren't counted, often outweigh it.", "The isomer shift is against a source in Pt, from the density at the nucleus by a straight line that is fitted to the measured shifts of 12 sites. It misses those by nearly a fifth of their range, so the shift isn't given as a value."]}, "run_times": {"this_property": ["r²SCAN+rVV10 single point with electric field gradients (10 atoms, 1,440 k-points): 2.2 min on 4 vCPUs (Intel Xeon).", "r²SCAN+rVV10 single point with electric field gradients on a coarser k-mesh as a check (10 atoms, 726 k-points): 58 s on 4 vCPUs (Intel Xeon).", "r²SCAN+rVV10 single point (10 atoms, 384 k-points): 98 s on 4 vCPUs (Intel Xeon).", "Together these used 19 vCPU-minutes."]}}